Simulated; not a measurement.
{"formula": "Zr5FeSb2", "space_group": "I4/mcm", "property": "relaxed structure and formation energy", "method": {"name": "r²SCAN", "program": "dft", "known_error": "On magnetic metals in our tests, it missed measured formation enthalpies by 0.08 eV per atom and volumes by 2% on average. Its competing phases and elements may have used any of our builds. Put on one zero, their energies agreed within 0.13 meV per atom in nine of ten, but about one magnetic run in fifty ended in another state."}, "notes": ["A learned potential took the relaxation's first steps, and DFT finished it. No distortion of lower symmetry was looked for, except any that an order of spins or orbitals brings, so the crystal may be unstable against one.", "The values with spin–orbit coupling rest on a further run, with no atom moved and the spins started along c. All the others leave it out.", "The hull is built from a list of measured and predicted phases of these elements, in the same method. Most of those were relaxed by a learned potential and then loosely by DFT, which in a few left the potential's cell as it was.", "In our tests the cohesive energies of 22 transition metals missed by 0.4 eV per atom on average, and a compound carries its elements' errors in proportion.", "The states at the Fermi level are averaged over about 0.1 eV.", "A label such as Zr1 counts that element's sites, in the structure's order.", "The formation energy is relative to ω-Zr (lower in r²SCAN than its usual form), ferromagnetic bcc Fe and rhombohedral Sb.", "Our list of phases has no other structure of this formula, so none was compared.", "r²SCAN puts the magnetic metals Cr, Fe and Co too low in energy beside many of their compounds, so one that has been made can seem unstable, most of all where that element is among its competing phases. In our tests, the formation energies of CoSb, Co₂P, Zr₂Co, HfCo₂, FeGe, FeSi and Cr₃Si lay about 0.1 to 0.2 eV per atom above measured ones, but those of Pt's alloys with Cr or Fe (CrPt₃, FePt, FePt₃ and Fe₃Pt) lay about as far below.", "r²SCAN can give a metal moments that are too large, or that the real one lacks, and can choose the wrong order."], "structure": {"cell": {"a": 11.107, "c": 5.522}, "sites": [["Zr", "4b", 0, 0.5, 0.25], ["Zr", "16k", 0.0747, 0.2076, 0], ["Fe", "4a", 0, 0, 0.25], ["Sb", "8h", 0.1633, 0.6633, 0]], "relaxed_in": "r²SCAN", "before_relaxation": {"source": "a guess, made by putting other elements into a structure that a learned potential had relaxed, and scaling its cell", "space_group": "I4/mcm", "cell": {"a": 11.025, "c": 5.626}, "sites": [["Zr", "4b", 0, 0.5, 0.25], ["Zr", "16k", 0.0703, 0.2004, 0], ["Fe", "4a", 0, 0, 0.25], ["Sb", "8h", 0.1637, 0.6637, 0]]}}, "values": {"formation_energy_eV_per_atom": -0.577, "energy_above_hull_meV_per_atom": 25, "cohesive_energy_eV_per_atom": 5.35, "band_gap_eV": 0.0, "states_at_fermi_level_per_eV_per_atom": 0.81, "unenhanced_sommerfeld_coefficient_mJ_per_K2_per_mol_of_atoms": 1.91, "density_g_per_cm3": 7.37, "volume_Å3_per_atom": 21.29, "magnetic_order": "ferromagnetic", "kind_of_order_is_decided_in_this_method": true, "net_moment_μB_per_formula_unit": 2.78, "formation_energy_with_spin_orbit_eV_per_atom": -0.577, "band_gap_with_spin_orbit_eV": 0.0, "states_at_fermi_level_with_spin_orbit_per_eV_per_atom": 0.8, "dimensions_of_bonding": 3, "is_polar": false, "nearest_neighbours_Å": {"Fe–Fe": 2.76, "Zr–Zr": 2.76, "Zr–Fe": 2.81, "Zr–Sb": 2.91}, "neighbours": {"Zr1": "10 Zr (2 at 2.76 and 8 at 3.63 Å) and 4 Sb at 2.91 Å", "Zr2": "2 Fe at 2.81 Å, 4 Sb (1 at 2.95, 1 at 3.01 and 2 at 3.26 Å) and 9 Zr at 3.22 to 3.63 Å", "Fe": "2 Fe at 2.76 Å and 8 Zr at 2.81 Å", "Sb": "10 Zr at 2.91 to 3.26 Å"}, "shortest_distances_of_other_pairs_Å": {"Sb–Sb": 3.88}, "lowest_mixture_of_other_formulas": [{"formula": "Zr2Sb", "space_group": "I4/mmm", "share_of_atoms": 0.5, "formation_energy_eV_per_atom": -0.745, "structure_is_from": "the Materials Project"}, {"formula": "Zr6FeSb2", "space_group": "P-62m", "share_of_atoms": 0.375, "formation_energy_eV_per_atom": -0.545, "structure_is_from": "the Materials Project"}, {"formula": "ZrFe2", "space_group": "Fd-3m", "share_of_atoms": 0.125, "formation_energy_eV_per_atom": -0.199, "structure_is_from": "the Materials Project"}], "energy_above_that_mixture_meV_per_atom": 25}, "notes_on_the_results": {"notes": ["The relaxed crystal is itself among the listed phases, one built by analogy."]}, "run_times": {"relaxation_and_ground_state": ["The learned potential PET-OMat, first guess at the structure, which DFT may not use (16 atoms): 10 s on 4 vCPUs (AMD EPYC).", "r²SCAN single point, 2 runs (16 atoms): 21 s (160 k-points, light settings) and 33 s (32 k-points, spin-polarised) on 4 vCPUs (Intel Xeon).", "r²SCAN single point, 13 runs (spin-polarised): from 9 s (16 atoms, 160 k-points, light settings) to 3.4 min (32 atoms, 160 k-points) on 16 vCPUs, summing to 11 min.", "r²SCAN relaxation, 4 runs: from 15 s (16 atoms, 160 k-points, 6 steps) to 2.9 min (64 atoms, 80 k-points, spin-polarised, 4 steps) on 16 vCPUs (AMD EPYC), summing to 4.4 min.", "r²SCAN single point with band energies (16 atoms, 320 k-points, bands at 82 k-points, spin-polarised): 30 s on 16 vCPUs (AMD EPYC).", "r²SCAN single point with density of states (16 atoms, 81 k-points, 648-point k-mesh for the density of states, spin-polarised): 15 s on 16 vCPUs (AMD EPYC).", "r²SCAN+SOC single point with density of states (16 atoms, 81 k-points, 648-point k-mesh for the density of states): 49 s on 16 vCPUs (AMD EPYC).", "Together these used 4.7 vCPU-hours."]}}